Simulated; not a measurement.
{"formula": "Na2SrGeI6", "space_group": "R3", "property": "orbital make-up of the electronic states", "method": {"name": "r²SCAN+rVV10, with Löwdin's projections of the states", "program": "our DFT code", "known_error": "In our tests on 61 crystals, our DFT code and VASP agreed within 0.05 eV on a centre and 1 point on a share nine times in ten, but another choice of orbitals often changes a share by 10 to 60% of itself, and typically moves a centre by 0.1 eV, or by 0.3 for an early metal's d and 0.7 for a metal's p."}, "notes": ["Our DFT code projects the states on free atoms' orbitals, made orthogonal by Löwdin's method, and our own script averages over energy, so counts and shares are approximate.", "A shell's centre is the mean energy of the middle 80% of its filled states, over all its element's atoms, and its marks are the means around their 10% and 90% points. Its count includes its share of the bonds, so a formally empty shell has one too.", "Energies are from the valence-band top, and states are counted down to −17 eV. A shell may have gaps between its marks, so its centre is a mean and needn't be a level. Weight in a distant band can pull a mark far out, and the centre too.", "The shares of the highest filled and the lowest empty state are means over any states that are degenerate with them. Those within 0.3 eV can differ, since a flatter band nearby can outweigh that state.", "The rest of the states lies in shells that aren't named, such as most elements' outer s, or in no orbital, as between the atoms. Most metals' empty p shells aren't projected on, so their neighbours' counts and shares take in part of that weight.", "The empty d shell of Sr is projected on for the shares, and not for the counts.", "The d shell of Sr is wide enough to take in part of the neighbours' states, so its weight in the filled states can be too high.", "These states are calculated without spin–orbit coupling, which would split I 5p.", "The remaining notes are on the crystal's structure and ground state.", "The gap of a halide in r²SCAN+rVV10 is typically 25 to 35% too narrow, by our tests.", "With spin–orbit coupling a gap in r²SCAN+rVV10 is usually too narrow, so it needn't be nearer the real one than the gap without."], "structure": {"cell": {"a": 7.854, "c": 21.54}, "sites": [["Na", "3a", 0, 0, 0], ["Na", "3a", 0, 0, 0.494], ["Sr", "3a", 0, 0, 0.186], ["Ge", "3a", 0, 0, 0.6813], ["I", "9b", 0.0085, 0.7007, 0.5954], ["I", "9b", 0.0148, 0.3313, 0.7566]], "relaxed_in": "r²SCAN+rVV10", "starting_structure": "a calculated one from the Alexandria database"}, "values": {"filled_shells": {"Ge 4s": {"electrons_per_atom": 2.0, "centre_eV": -6.16, "lower_mark_eV": -8.9, "upper_mark_eV": -0.1}, "Ge 4p": {"electrons_per_atom": 1.8, "centre_eV": null, "lower_mark_eV": null, "upper_mark_eV": -1.8}, "I 5p": {"electrons_per_atom": 5.5, "centre_eV": -1.34, "lower_mark_eV": -2.7, "upper_mark_eV": -0.5}}, "shares_within_0.3_eV_of_the_valence_band_top_percent": {"I 5p": 80, "Ge 4s": 16, "Sr 4d": 2, "the rest": 2}, "shares_within_0.3_eV_of_the_conduction_band_bottom_percent": {"Ge 4p": 56, "I 5p": 17, "Sr 4d": 12, "the rest": 15}, "shares_of_the_highest_filled_state_percent": {"I 5p": 83, "Ge 4s": 15, "Sr 4d": 1, "the rest": 2}, "shares_of_the_lowest_empty_state_percent": {"Ge 4p": 55, "Sr 4d": 18, "I 5p": 13, "the rest": 15}}, "ground_state": {"method": "r²SCAN+rVV10", "program": "our DFT code", "energy_above_hull_meV_per_atom": 48, "magnetic_order": "none"}, "notes_on_the_results": {"notes": ["Part of Ge 4p lies far down, among the s bands, which pull its lower mark down to −10.6 eV, and can pull its centre too, which comes out at −3.36 eV, so neither is given as a value."]}, "run_times": {"this_property": ["Our DFT code, r²SCAN+rVV10 single point with density of states, 2 runs (10 atoms, 4×4×4 k-mesh, 9×9×9 k-mesh for the density of states): 57 to 86 s each on 16 vCPUs (Intel Xeon).", "Of these, the runs added for the analysis of the shells (methods run: r²SCAN+rVV10) used 15 vCPU-minutes.", "Of these, the runs added for the analysis of the band edges (methods run: r²SCAN+rVV10) used 23 vCPU-minutes.", "A calculation may also rest on runs that weren't added for it."]}}